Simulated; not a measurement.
{"formula": "InCrO4", "space_group": "Cmcm", "property": "magnetic ordering temperature, exchange couplings and magnons", "method": {"name": "r²SCAN+U (U = 1 eV on Cr) fit to collinear orders' energies, with a classical Monte Carlo", "program": "The DFT code and UppASD 6.0.2", "known_error": "On oxides and fluorides with a U it was mostly too low, and came within a quarter of the measured ordering temperature for 7 of 9 in our first test but only 1 of 11 in a second, where it gave 0.1 to 2 times the measured one, and it was far too high for a ferromagnetic iodide."}, "notes": ["These values belong to the calculated collinear order, which may well not be the real one, and another order would have others.", "The couplings are from the energies of collinear orders, with the relaxed crystal held. 15 runs were made, in cells of up to 24 atoms. The k-meshes have 64 to 128 points.", "The magnons are from linear spin-wave theory without anisotropy.", "The Curie–Weiss temperature is much rougher than an ordering temperature, and can have the wrong sign where couplings compete.", "A coupling's neighbours are the number of such pairs that an atom of its first site has, on average.", "With the same couplings, quantum spins S would have mean-field and Curie–Weiss temperatures (S + 1)/S times as large as these classical ones.", "With a U the couplings and magnons may still be too strong. Classical spins order too low, which can hide that in the temperature.", "The remaining notes are on the crystal's structure and ground state.", "r²SCAN+U can choose the wrong magnetic order, or give one to a crystal that really has none."], "caution": "Some of these results are doubtful; see the notes after them.", "values": {"neel_temperature_K": null, "mean_field_temperature_K": 16, "curie_weiss_temperature_K": 9.9, "model_keeps_the_order": true, "magnon_bandwidth_meV": 16, "fastest_magnon_speed_km_per_s": 2.0, "slowest_magnon_speed_km_per_s": 0.22, "mean_spins_with_what_they_induce_μB": {"Cr": 1.0}, "chief_couplings": [{"pair": "Cr–Cr", "distance_Å": 4.03, "neighbours": 2, "spins": "opposed", "J_meV": 0.18}, {"pair": "Cr–Cr", "distance_Å": 4.78, "neighbours": 4, "spins": "opposed", "J_meV": -0.24}, {"pair": "Cr–Cr", "distance_Å": 5.02, "neighbours": 4, "spins": "parallel", "J_meV": 0.93}, {"pair": "Cr–Cr", "distance_Å": 5.73, "neighbours": 2, "spins": "parallel", "J_meV": -0.08}, {"pair": "Cr–Cr", "distance_Å": 6.68, "neighbours": 2, "spins": "parallel", "J_meV": -0.09}, {"pair": "Cr–Cr", "distance_Å": 6.86, "neighbours": 2, "spins": "opposed", "J_meV": -0.09}]}, "structure": {"cell": {"a": 5.728, "b": 8.249, "c": 6.678}, "sites": [["In", "4a", 0, 0, 0], ["Cr", "4c", 0, 0.3634, 0.25], ["O", "8f", 0, 0.2596, 0.0391], ["O", "8g", 0.2411, 0.9787, 0.25]], "relaxed_in": "r²SCAN+U (U = 1 eV on Cr)", "starting_structure": "a calculated one from the Open Quantum Materials Database"}, "ground_state": {"method": "r²SCAN+U", "program": "dft", "energy_above_hull_meV_per_atom": 73, "magnetic_order": "antiferromagnetic", "kind_of_order_is_decided_in_this_method": false}, "notes_on_the_results": {"notes": ["They are fitted to E = −Σ J e·e over pairs of unit vectors, so a positive J favours parallel spins. There are 6 couplings, out to 6.9 Å, which take in those of longer bonds. The fit misses the energies by 0.05 meV per spin, where those energies span 4.7 meV per spin. So large a misfit could hide weak couplings that matter, so the results are rough.", "All of one atom's couplings add up to: Cr +4.16 meV. In such a sum each counts as positive where it favours this order. In the model, parallel spins lie 0.80 meV per spin above this order, with the structure held.", "In the model this order is stable against every small turn, so no spiral, canting or other order lies lower.", "In a classical Monte Carlo (UppASD) it orders at 10 K, against 16 K in mean field. In one direction the order has next to no stiffness, so the Monte Carlo's figure depends much on the shape of the sample that was simulated, and isn't given as a value.", "The remaining notes are on the crystal's structure and ground state.", "The magnetic order is undecided, since the lowest states are too close to rank with confidence.", "The gap depends on the order: in r²SCAN+U and on the same k-points, another state, with a net moment of 1.0 μB per formula unit, has a gap that is 0.37 eV narrower.", "In our tests on oxides of tetravalent or pentavalent Cr, so narrow a gap in r²SCAN with a U was typically a quarter of HSE06's. So it may be several times too narrow, though the only one that we could set against measurement was too wide."]}, "run_times": {"this_property": ["r²SCAN+U single point, 2 runs (12 atoms, 128 k-points, spin-polarised): 20 s each on 4 vCPUs (AMD EPYC).", "r²SCAN+U single point, 13 runs (24 atoms, spin-polarised): from 9 s (72 k-points) to 18 s (75 k-points) on 16 vCPUs (AMD EPYC), summing to 2.8 min.", "UppASD, classical Heisenberg Monte Carlo temperature scan with the model's ground state and spin waves (2 spins and 16 couplings per cell, supercells of some thousands of spins): 38 s on 16 vCPUs (AMD EPYC).", "Together these used 58 vCPU-minutes."]}}